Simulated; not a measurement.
{"material": "amorphous Hf₅₃La₂₄Ta₁₆Ti₇ oxide", "family": "optical oxide films and glasses", "design": {"base": "Hf", "second": "Ti", "second_percent": 7, "third": "Ta", "third_percent": 16, "fourth": "La", "fourth_percent": 24}, "nominal_atomic_percent": {"Hf": 17.91, "La": 8.11, "O": 66.22, "Ta": 5.41, "Ti": 2.36}, "method": "One cell of this glass, which learned potentials quenched from the melt and DFT then relaxed. One cell's values scatter about the glass's. Springs kept the hot anions from pairing. So fast a quench leaves more disorder than a real glass has, and the composition may really crystallise or unmix. VASP then calculated the cells in r²SCAN+rVV10 at one k-point, without spin. A cell counts as relaxed if no force is over 0.15 eV/Å. A learned potential proposes how the ions follow a strain or a field, and directions in which it slides are pinned. That can leave one cell's modulus a fifth too high. The moduli are Voigt's averages, an upper bound. Neighbours are counted within 1.32 times the cation's usual distance to its three nearest anions, and their means are over the cations. The mean bond length averages each kind of bond's median. The formation energy is from the elements' crystals and molecules, whose runs had their own cutoff and k-meshes, with no correction. The electrons' responses are plain r²SCAN's. The spectrum is of independent electrons on a finer mesh, with the empty bands raised by HSE06's shift. Tauc's line is fitted where α is 30,000 to 200,000 per cm, and no gap is given where it ends well below the cells' lowest transitions. The index is at 633 nm, from ε∞ in a finite field, with that spectrum's dispersion.", "check_against_measurements": {"summary": "Against measurements on dense films and bulk glasses of oxides and oxynitrides, this method's mean error, and its root-mean-square error in a change, were: density 1% low and 5% (45 cases); Young's modulus 18% low and 21% (29 cases); index 1% high and 3% (34 cases); dielectric constant κ 3% low and 37% (76 cases); Tauc gap 13% low and 23% (31 cases, and 1 with no value). Over amorphous materials of all sorts, they were 1% high and 2% for 50 bond lengths, and 1% high and 13% for 53 coordination numbers. No formation energy or thermal conductivity was compared.", "properties": {"density": {"bar": "met", "least_change_taken_as_resolved": "12%"}, "Young's modulus": {"bar": "missed, with an error in a change of 21% (23% among films), against a bar of 11% and 64% for predicting no change", "least_change_taken_as_resolved": "26%"}, "refractive index": {"bar": "missed, with an error in a change of 4.1% among films, against a bar of 3.5% and 19% for predicting no change", "least_change_taken_as_resolved": "7%"}, "dielectric constant κ": {"bar": "missed, with an error in a change of 37% (45% among films), against a bar of 15% and 90% for predicting no change", "least_change_taken_as_resolved": "57%"}, "Tauc gap": {"bar": "missed, with an error in a change of 23%, against a bar of 9% and 39% for predicting no change", "least_change_taken_as_resolved": "26%"}, "mean bond length": {"bar": "missed, with an error in a change of 2.7% among films, against a bar of 2% and 22% for predicting no change", "least_change_taken_as_resolved": "4%"}, "mean coordination number": {"bar": "missed, with an error in a change of 13% (15% among films), against a bar of 10% and 69% for predicting no change", "least_change_taken_as_resolved": "17%"}}}, "atoms_in_the_cell": {"Hf": 18, "La": 7, "O": 65, "Ta": 5, "Ti": 3}, "density_g_per_cm3": 7.98, "youngs_modulus_gpa": 122.488, "mean_coordination": 6.545, "mean_bond_length_angstrom": 2.162, "formation_energy_ev_per_atom": -3.611, "static_dielectric_constant": 20.689, "refractive_index": 2.096, "tauc_gap_ev": 4.412, "bulk_modulus_gpa": 109.934, "shear_modulus_gpa": 46.598, "electronic_dielectric_constant": 4.249, "hse06_gap_between_levels_at_gamma_ev": 4.524, "failures": [], "structure_from_the_learned_potential": {"cubic_cell_side_angstrom": 10.95, "positions_angstrom": {"Hf": [[5.748, 6.049, 1.202], [9.819, 7.881, 5.168], [8.461, 5.496, 7.089], [2.949, 3.527, 8.253], [8.398, 9.248, 2.595], [8.018, 7.74, 10.41], [8.396, 0.117, 10.698], [10.903, 6.997, 8.721], [5.284, 6.476, 8.765], [6.104, 8.499, 5.249], [4.458, 9.051, 0.133], [0.15, 0.587, 3.881], [1.43, 6.136, 5.973], [4.552, 3.352, 0.298], [6.039, 0.448, 2.419], [10.592, 6.051, 1.566], [0.617, 3.03, 6.487], [5.024, 5.476, 5.709]], "La": [[2.802, 8.206, 3.46], [0.566, 2.512, 10.95], [7.548, 2.154, 6.582], [2.531, 6.077, 0.224], [3.738, 0.61, 5.299], [0.162, 0.099, 8.034], [2.373, 3.996, 3.287]], "O": [[2.459, 10.289, 7.048], [0.843, 7.672, 4.82], [4.685, 5.356, 10.362], [6.63, 4.267, 0.108], [10.174, 0.581, 10.186], [2.722, 2.627, 6.452], [9.283, 4.938, 2.711], [6.93, 10.025, 6.314], [7.97, 8.105, 4.288], [7.05, 1.388, 9.818], [9.342, 3.211, 10.891], [0.97, 2.338, 8.421], [9.716, 5.365, 8.807], [5.511, 1.008, 7.387], [4.273, 7.49, 1.491], [4.742, 3.847, 4.45], [0.302, 1.141, 5.859], [0.701, 4.501, 4.962], [4.376, 2.182, 9.48], [9.57, 3.636, 6.31], [7.344, 9.705, 9.278], [1.472, 4.744, 7.555], [5.69, 2.451, 1.822], [9.989, 9.331, 6.584], [6.514, 9.681, 3.309], [7.971, 7.64, 6.731], [0.61, 0.793, 1.807], [1.25, 9.228, 9.285], [3.12, 5.998, 4.932], [2.272, 1.741, 3.694], [8.788, 0.391, 7.682], [7.24, 7.371, 1.821], [2.608, 3.864, 10.234], [9.773, 10.037, 3.839], [7.847, 3.19, 4.318], [1.747, 10.273, 3.671], [10.409, 6.561, 6.728], [3.697, 7.692, 9.559], [3.077, 1.988, 1.066], [4.098, 4.733, 1.731], [1.848, 7.354, 7.613], [10.424, 2.503, 3.689], [6.687, 4.977, 2.686], [7.284, 6.209, 8.878], [0.811, 4.361, 1.453], [4.203, 10.076, 9.198], [5.939, 6.661, 4.371], [0.387, 6.64, 10.613], [8.836, 6.064, 0.196], [4.31, 4.934, 7.71], [6.011, 7.63, 10.533], [6.749, 4.699, 6.333], [9.675, 7.443, 2.82], [8.841, 9.177, 0.556], [2.783, 9.801, 0.963], [6.009, 1.471, 4.225], [4.156, 10.94, 2.914], [5.588, 10.678, 0.402], [5.183, 7.313, 6.906], [8.873, 5.842, 4.967], [7.878, 3.668, 8.376], [1.457, 6.706, 2.227], [8.019, 0.302, 1.742], [4.291, 9.221, 5.043], [9.409, 8.268, 8.958]], "Ta": [[8.253, 9.47, 7.505], [2.492, 0.458, 2.051], [8.272, 4.411, 10.062], [5.461, 0.664, 9.176], [2.712, 8.944, 8.283]], "Ti": [[7.913, 6.315, 3.353], [6.154, 3.256, 3.487], [9.528, 3.928, 4.262]]}}, "structure_relaxed_by_dft": {"cubic_cell_side_angstrom": 10.929, "positions_angstrom": {"Hf": [[5.742, 6.042, 1.206], [9.813, 7.896, 5.135], [8.458, 5.497, 7.077], [2.929, 3.5, 8.233], [8.366, 9.219, 2.58], [8.006, 7.725, 10.337], [8.4, 0.114, 10.677], [0.01, 7.05, 8.685], [5.249, 6.456, 8.764], [6.111, 8.497, 5.269], [4.444, 9.021, 0.119], [0.143, 0.571, 3.887], [1.394, 6.087, 5.926], [4.551, 3.345, 0.292], [6.03, 0.446, 2.42], [10.555, 6.062, 1.558], [0.599, 3.005, 6.485], [4.996, 5.46, 5.715]], "La": [[2.811, 8.18, 3.463], [0.571, 2.512, 0.016], [7.535, 2.134, 6.558], [2.516, 6.055, 0.244], [3.758, 0.634, 5.296], [0.207, 0.059, 8.035], [2.393, 3.973, 3.278]], "O": [[2.475, 10.309, 7.051], [0.847, 7.647, 4.791], [4.68, 5.334, 10.348], [6.621, 4.273, 0.133], [10.193, 0.551, 10.178], [2.713, 2.638, 6.409], [9.25, 4.942, 2.709], [6.969, 10.06, 6.252], [7.949, 8.093, 4.283], [7.045, 1.391, 9.816], [9.32, 3.204, 10.861], [1.004, 2.305, 8.413], [9.686, 5.423, 8.804], [5.499, 1.014, 7.375], [4.258, 7.475, 1.494], [4.741, 3.834, 4.46], [0.287, 1.114, 5.859], [0.665, 4.455, 4.917], [4.357, 2.165, 9.467], [9.548, 3.641, 6.309], [7.313, 9.693, 9.246], [1.439, 4.713, 7.526], [5.683, 2.444, 1.827], [9.998, 9.321, 6.578], [6.484, 9.65, 3.308], [7.919, 7.649, 6.724], [0.599, 0.794, 1.807], [1.254, 9.08, 9.155], [3.102, 5.96, 4.901], [2.237, 1.727, 3.701], [8.801, 0.413, 7.699], [7.214, 7.362, 1.861], [2.606, 3.863, 10.209], [9.746, 9.992, 3.857], [7.829, 3.214, 4.33], [1.737, 10.24, 3.644], [10.396, 6.58, 6.721], [3.665, 7.65, 9.558], [3.056, 2.005, 1.085], [4.093, 4.717, 1.73], [1.923, 7.28, 7.523], [10.351, 2.461, 3.676], [6.655, 4.975, 2.706], [7.254, 6.204, 8.864], [0.802, 4.373, 1.451], [4.226, 10.009, 9.15], [5.927, 6.657, 4.391], [0.371, 6.649, 10.588], [8.793, 6.066, 0.218], [4.291, 4.918, 7.698], [5.997, 7.619, 10.524], [6.73, 4.715, 6.334], [9.653, 7.444, 2.823], [8.8, 9.147, 0.546], [2.778, 9.788, 0.944], [6.03, 1.459, 4.229], [4.149, 0.003, 2.922], [5.552, 10.672, 0.391], [5.123, 7.33, 6.917], [8.864, 5.846, 4.967], [7.874, 3.675, 8.351], [1.444, 6.711, 2.219], [7.999, 0.295, 1.736], [4.283, 9.216, 5.084], [9.404, 8.29, 8.922]], "Ta": [[8.256, 9.482, 7.485], [2.48, 0.446, 2.046], [8.255, 4.423, 10.038], [5.461, 0.649, 9.175], [2.779, 8.872, 8.172]], "Ti": [[7.867, 6.31, 3.374], [6.155, 3.251, 3.484], [9.524, 3.928, 4.243]]}}, "run_times": ["melt and quench on the learned potential PET-MAD-S 1.6 (with VASP's single points, to correct its pressure), 6 runs (98 to 103 atoms): 5,274 to 7,970 s each on 4 vCPUs (AMD EPYC, Intel Xeon).", "r²SCAN+rVV10 relaxation in VASP, 6 runs (98 to 103 atoms): 669 to 2,041 s each on 16 vCPUs (AMD EPYC, Intel Xeon).", "r²SCAN response to a field in VASP, 4 runs (98 to 103 atoms): 1,884 to 2,497 s each on 16 vCPUs (AMD EPYC, Intel Xeon).", "r²SCAN+rVV10 force constants in VASP, 4 runs (98 to 103 atoms): 676 to 1,105 s each on 16 vCPUs (AMD EPYC, Intel Xeon).", "r²SCAN+rVV10 elastic constants in VASP, 6 runs (98 to 103 atoms): 1,382 to 3,767 s each on 16 vCPUs (AMD EPYC, Intel Xeon).", "HSE06 levels in VASP, 4 runs (98 to 103 atoms): 198 to 457 s each on 16 vCPUs (AMD EPYC, Intel Xeon).", "r²SCAN optical spectrum in VASP, 4 runs (98 to 103 atoms): 535 to 1,473 s each on 16 vCPUs (AMD EPYC, Intel Xeon)."]}